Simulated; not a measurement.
{"property": "cleavage", "host": "TiN", "host_structure": "rock-salt", "plane": "(2 1 0)", "series": ["The cleavage of rock-salt TiN", "The cleavage of rock-salt crystals on (2 1 0)"], "definition": "The work of separation is the energy to part the crystal at a cut, per unit area, and so is the sum of the two new faces' energies. The rigid one moves the two sides apart with no atom relaxed, and the traction is its slope with the opening. The cut is the one with the lowest relaxed work that was found in the plane's own cell, and the lowest work also counts any wider cell that was searched. Griffith's toughness is the stress intensity at which a sharp mode-I crack on this plane releases the lowest work, by anisotropic elasticity in plane strain. It is given as a range over the directions of the crack's front. It leaves out lattice trapping and plastic flow, so a ductile metal's real toughness is far higher. The z axis is the plane's normal, so a slab's upper face is (2 1 0).", "method": "r²SCAN in VASP 6.6.1 (a patched build), on 34 atoms that are 16.1 Å thick, in a cell of 4.23 × 5.18 Å at 66°, with about 12.5 Å of vacuum once they're apart. The learned potential PET-MAD ranked 2 cuts of the plane's own cell, and searched the lowest for other forms, in 34 relaxations from shakes and bursts of heat. No wider cell was searched, but one was started from a like crystal's form. r²SCAN then relaxed the starts that are listed, and every value and structure here is DFT's. No atom was added or removed, and a reconstruction of a longer period would be missed. Forms in which N or O pairs as in a molecule were left out, where there was any other. Proposed forms in which a layer peels off were left out, since in a metastable crystal they begin another phase. So were clean faces on which the search's heat or hard shakes had put an atom on another element's site, or sunk one metal below another, which takes diffusion. The slab's middle, with 10 of its atoms, was held as in the crystal. The rest was relaxed on 45 k-points, and the energy is on 108 k-points, with Methfessel–Paxton smearing of 0.2 eV and, where its faces differ, a dipole correction. A relaxation had that only if the slab has a gap and its two vacuum levels differ by over 1 eV. The closed cell has the same points in the plane, and its cut was opened by lengthening its third vector, with fewer points along that as it opens, which can move the curve's tail by up to 3% of the work. All values are from plane waves to 600 eV and the PAW datasets Ti_sv_GW and N_GW_new. Stresses were corrected for the basis's Pulay stress. Moments, parallel on each face, were tried on any d elements among the atoms that lose bonds, and then also on any C or N that loses about three or more. A magnetic state is given if it's over 4 meV lower, so where moments are just setting in, a traction can be too high by a few per cent of the peak. PBEsol, RPBE and r²SCAN+rVV10 repeated the key energies, and the traction at r²SCAN's peak, as single points on its structures, strained to their own lattices, but for r²SCAN+rVV10, which is on r²SCAN's. The other functionals had the starting moments of r²SCAN's magnetic states, and tried no others. Bader's charges are from critic2. Neighbours are listed out to 2.58 Å, or to 1.22 times the nearest one's distance if that is more, and gaps are those on the k-mesh. There is no spin–orbit coupling, zero-point motion or temperature.", "known_errors": "The main method missed its check against published measurements, most of them taken from abstracts or at second hand: Griffith's toughness was off by 64% (1.3 MPa√m) at the median of 12 measured planes of metallic crystals, and too low in 9, as plastic flow adds to the real one, and the order was right in 60% of the pairs whose measurements differ by over 30%. The plane of lowest toughness was one that is seen to cleave most readily in 36 of 47 crystals. In a sample of planes, a finer k-mesh or a thicker slab moved the work by under 1%, but by 3% where a face reconstructs deeply. Single points in a second code, our DFT code, on the same structures gave most works within 2%, and all within about 4%. With dispersion a slab still attracts its images: twice the vacuum raised such functionals' works by up to 0.013 J/m², which is 3% of a layered crystal's. A harder search of the wider cells was then added wherever a wider form competes, except in metallic elements, but such a plane may have a still lower one. The traction is that of the cut of the lowest rigid work, and on the learned potential another cut's peak is over 10% lower in 4% of planes.", "doubts": ["Some of these results are doubtful; see the notes after them."], "rigid_work_of_separation_J_per_m2": {"r2SCAN": 5.61, "PBEsol": 5.77, "RPBE": 4.57, "r2SCAN+rVV10": 6.25}, "relaxed_work_of_separation_J_per_m2": {"r2SCAN": 4.53, "PBEsol": 4.63, "RPBE": 3.42, "r2SCAN+rVV10": 5.18}, "relaxed_work_of_separation_in_a_wider_cell_J_per_m2": {"r2SCAN": 4.14, "PBEsol": 4.21, "RPBE": 2.99, "r2SCAN+rVV10": 4.83}, "agreement_on_the_lowest_work": "The methods span 1.84 J/m², or 46% of their mean size.", "peak_traction_GPa": {"r2SCAN": 41.0, "PBEsol": 42.2, "RPBE": 34.9, "r2SCAN+rVV10": 42.8}, "agreement_on_the_traction": "The methods span 7.9 GPa, or 20% of their mean size.", "opening_at_the_peak_r2SCAN_ang": 0.49, "Griffith_toughness_r2SCAN_MPa_sqrt_m": [1.47, 1.5], "stiffness_along_the_normal_r2SCAN_GPa": 587, "cut": {"bonds_broken_in_the_cell": "6 Ti–N of 2.12 Å", "outermost_atoms": "1 Ti + 1 N on both faces", "gap_between_its_atomic_planes_ang": 0.95, "bonds_broken_per_nm2": 30.0, "rigid_work_per_broken_bond_r2SCAN_eV": 1.17}, "perfect_crystal_r2SCAN": {"space_group": "Fm-3m (225)", "conventional_cell_to_which_the_indices_refer": {"a_ang": 4.231}, "atoms": [{"element": "Ti", "neighbours_ang": "6 N at 2.116", "bader_charge_e": 1.83}, {"element": "N", "neighbours_ang": "6 Ti at 2.116", "bader_charge_e": -1.83}]}, "rigid_opening_r2SCAN": {"columns": ["opening_ang", "energy_J_per_m2", "traction_GPa", "largest_moment_muB"], "rows": ["0 | 0.0 | -0.09 | –", "0.15 | 0.209 | 25.1 | –", "0.3 | 0.691 | 37.0 | –", "0.45 | 1.284 | 40.8 | –", "0.49 | 1.448 | 41.0 | –", "0.6 | 1.896 | 40.0 | –", "0.8 | 2.653 | 35.2 | –", "1.05 | 3.438 | 27.3 | –", "1.4 | 4.221 | 17.7 | –", "1.9 | 4.867 | 8.85 | 0.25", "2.6 | 5.282 | 3.65 | 0.27", "3.6 | 5.51 | 1.15 | 0.27", "apart | 5.611 | – | 0.26"]}, "starts_on_the_coarser_mesh_r2SCAN": [{"start": "the rigid cut", "work_J_per_m2": 4.53, "ended": "as the one given"}, {"start": "a shake of the best", "work_J_per_m2": 4.53}, {"start": "ZrN's lowest form", "cells": 2, "cut": "another, which is stepped", "work_J_per_m2": 4.14, "ended": "as the one given"}], "relaxed_slab_r2SCAN": {"work_function_eV": 2.82, "outermost_atoms_of_either_face": [{"element": "N", "depth_ang": 0.0, "moved_outwards_ang": 0.01, "moved_sideways_ang": 0.09, "neighbours_ang": "1 Ti at 2.010, 3 Ti at 2.124", "bader_charge_e": -1.68}, {"element": "Ti", "depth_ang": 0.18, "moved_outwards_ang": -0.18, "moved_sideways_ang": 0.11, "neighbours_ang": "1 N at 1.893, 1 N at 1.984, 2 N at 2.124", "bader_charge_e": 1.74}, {"element": "N", "depth_ang": 0.94, "moved_outwards_ang": 0.01, "moved_sideways_ang": 0.05, "neighbours_ang": "1 Ti at 1.893, 1 Ti at 2.012, 2 Ti at 2.120, 1 Ti at 2.157", "bader_charge_e": -1.72}, {"element": "Ti", "depth_ang": 1.07, "moved_outwards_ang": -0.12, "moved_sideways_ang": 0.1, "neighbours_ang": "1 N at 1.972, 1 N at 2.010, 2 N at 2.120, 1 N at 2.146", "bader_charge_e": 1.74}, {"element": "Ti", "depth_ang": 1.79, "moved_outwards_ang": 0.11, "moved_sideways_ang": 0.11, "neighbours_ang": "1 N at 2.012, 3 N at 2.122, 1 N at 2.156, 1 N at 2.243", "bader_charge_e": 1.83}], "structure": {"cell_ang": [[4.231, 0.0, 0.0], [2.116, 4.731, 0.0], [0.0, 0.0, 27.6]], "atoms_ang": ["Ti 0.000 -5.564 6.425", "N -2.116 3.872 6.243", "Ti 0.000 -8.620 7.315", "N -2.116 0.900 7.186", "Ti 0.000 -11.467 8.033", "N -2.116 -1.893 8.102", "Ti 0.000 -14.211 9.137", "N -2.116 -4.756 9.086", "Ti 0.000 -16.982 10.006", "N -2.116 -7.570 10.022", "Ti 0.000 -19.878 10.983", "N -2.116 -10.409 11.006", "Ti 0.000 -22.708 11.927", "N -2.116 -13.246 11.927", "Ti 0.000 -25.547 12.873", "N -2.116 -16.085 12.873", "Ti 0.000 -28.385 13.819", "N -2.116 -18.924 13.819", "Ti 0.000 -31.224 14.766", "N -2.116 -21.762 14.766", "Ti 0.000 -34.062 15.712", "N -2.116 -24.601 15.712", "Ti 0.000 -36.893 16.656", "N -2.116 -27.438 16.633", "Ti 0.000 -39.788 17.632", "N -2.116 -30.277 17.617", "Ti 0.000 -42.560 18.502", "N -2.116 -33.091 18.552", "Ti 0.000 -45.303 19.605", "N -2.116 -35.954 19.537", "Ti 0.000 -48.150 20.324", "N -2.116 -38.747 20.453", "Ti 0.000 -51.206 21.214", "N -2.116 -41.719 21.395"]}}, "slab_in_the_wider_cell_r2SCAN": {"cell": "4.23 × 9.46 Å", "sort": "a stepped cut, which shares the atoms otherwise between the sides", "work_function_eV": 2.75, "outermost_atoms_of_either_face": [{"element": "N", "depth_ang": 0.0, "neighbours_ang": "1 Ti at 2.073, 1 Ti at 2.093, 2 Ti at 2.124", "bader_charge_e": -1.71}, {"element": "Ti", "depth_ang": 0.18, "neighbours_ang": "2 N at 1.930, 2 N at 2.124", "bader_charge_e": 1.79}, {"element": "N", "depth_ang": 0.88, "neighbours_ang": "1 Ti at 1.928, 1 Ti at 2.077, 2 Ti at 2.123, 1 Ti at 2.201", "bader_charge_e": -1.75}, {"element": "Ti", "depth_ang": 1.05, "neighbours_ang": "1 N at 2.003, 1 N at 2.049, 1 N at 2.093, 2 N at 2.123", "bader_charge_e": 1.81}, {"element": "N", "depth_ang": 1.77, "neighbours_ang": "1 Ti at 1.931, 1 Ti at 2.042, 2 Ti at 2.120, 1 Ti at 2.167", "bader_charge_e": -1.74}], "structure": {"cell_ang": [[4.231, 0.0, 0.0], [0.0, 9.462, 0.0], [0.0, 0.0, 29.3]], "atoms_ang": ["Ti 0.000 -5.494 6.390", "Ti 2.116 -49.251 22.086", "N -2.115 3.918 6.209", "N 0.000 -39.827 22.257", "N -2.115 -47.443 23.140", "N 0.000 5.764 7.093", "Ti 0.000 -56.954 22.959", "Ti 2.116 -3.735 7.264", "N -2.115 -1.831 8.020", "N 0.000 2.875 7.982", "Ti 0.000 -11.398 8.194", "Ti 2.116 -6.473 8.062", "N -2.115 -4.718 9.010", "N 0.000 -0.039 8.992", "Ti 0.000 -14.164 9.051", "Ti 2.116 -9.584 9.088", "N -2.115 -7.590 9.880", "N 0.000 -2.808 9.983", "Ti 0.000 -17.052 9.761", "Ti 2.116 -12.327 9.997", "N -2.115 -10.408 10.891", "N 0.000 -5.709 10.891", "Ti 0.000 -19.838 10.953", "Ti 2.116 -15.157 10.878", "N -2.115 -13.266 11.856", "N 0.000 -8.495 11.802", "Ti 0.000 -22.705 11.837", "Ti 2.116 -17.962 11.812", "N -2.115 -16.085 12.782", "N 0.000 -11.354 12.782", "Ti 0.000 -25.547 12.782", "Ti 2.116 -20.816 12.782", "N -2.115 -24.601 15.621", "N 0.000 -19.870 15.621", "Ti 0.000 -34.062 15.621", "Ti 2.116 -29.332 15.621", "N -2.115 -27.439 16.567", "N 0.000 -22.708 16.567", "Ti 0.000 -36.901 16.567", "Ti 2.116 -32.170 16.567", "N -2.115 -30.258 17.493", "N 0.000 -25.568 17.547", "Ti 0.000 -39.742 17.513", "Ti 2.116 -35.025 17.537", "N -2.115 -33.117 18.459", "N 0.000 -28.353 18.458", "Ti 0.000 -42.610 18.397", "Ti 2.116 -37.829 18.472", "N -2.115 -35.934 19.469", "N 0.000 -31.255 19.367", "Ti 0.000 -45.396 19.589", "Ti 2.116 -40.659 19.352", "Ti 0.000 -48.284 20.299", "Ti 2.116 -43.402 20.262", "N -2.115 -38.807 20.340", "N 0.000 -34.024 20.357", "Ti 0.000 -51.050 21.156", "Ti 2.116 -46.513 21.287", "N -2.115 -41.693 21.330", "N 0.000 -36.937 21.367", "N -2.115 -21.762 14.675", "N 0.000 -17.031 14.675", "Ti 0.000 -31.224 14.675", "Ti 2.116 -26.493 14.675", "N -2.115 -18.924 13.729", "N 0.000 -14.193 13.729", "Ti 0.000 -28.385 13.729", "Ti 2.116 -23.655 13.729"]}}, "notes_on_the_results": {"doubts": ["From either of two starts, a single point for PBEsol's value kept under half the moments of the state that it repeats, so it may be another magnetic state's.", "From either of two starts, a single point for RPBE's value kept under half the moments of the state that it repeats, so it may be another magnetic state's.", "r²SCAN gave the host's atoms at the faces moments of up to 0.26 μB, though the crystal isn't a magnet. It tends to overstate metals' magnetism."]}, "run_times": ["r²SCAN relaxation of the crystal, in VASP (2 atoms): 165 s on 16 vCPUs (AMD EPYC).", "a search of cuts and their faces on the learned potential PET-MAD (34 atoms): 160 s on 16 vCPUs (AMD EPYC).", "r²SCAN relaxation of a slab, in VASP, 4 runs (34 to 68 atoms): 2,463 to 7,597 s each on 32 vCPUs (AMD EPYC, Intel Xeon).", "r²SCAN trial of moments, in VASP, 2 runs (34 to 68 atoms): 2,464 to 9,523 s each on 32 vCPUs (AMD EPYC).", "r²SCAN relaxation of a slab, from a shake, in VASP (34 atoms): 5,147 s on 32 vCPUs (AMD EPYC).", "r²SCAN single point of the closed cell, in VASP (34 atoms): 1,895 s on 32 vCPUs (AMD EPYC).", "r²SCAN single point of a slab, in VASP, 4 runs (34 to 68 atoms): 1,881 to 5,736 s each on 32 vCPUs (AMD EPYC).", "r²SCAN single point of a partly opened cut, in VASP, 11 runs (34 atoms): 2,337 to 11,127 s each on 32 vCPUs (AMD EPYC, Intel Xeon).", "PBEsol relaxation of the crystal, in VASP (2 atoms): 27 s on 16 vCPUs (AMD EPYC).", "PBEsol single point of the closed cell, in VASP (34 atoms): 1,615 s on 32 vCPUs (AMD EPYC).", "PBEsol single point of a slab, in VASP, 5 runs (34 to 68 atoms): 1,000 to 6,430 s each on 32 vCPUs (AMD EPYC, Intel Xeon).", "PBEsol single point of a partly opened cut, in VASP (34 atoms): 1,585 s on 32 vCPUs (Intel Xeon).", "RPBE relaxation of the crystal, in VASP (2 atoms): 20 s on 16 vCPUs (AMD EPYC).", "RPBE single point of the closed cell, in VASP (34 atoms): 2,522 s on 32 vCPUs (AMD EPYC).", "RPBE single point of a slab, in VASP, 5 runs (34 to 68 atoms): 1,117 to 7,653 s each on 32 vCPUs (AMD EPYC, Intel Xeon).", "RPBE single point of a partly opened cut, in VASP (34 atoms): 1,471 s on 32 vCPUs (AMD EPYC).", "r²SCAN+rVV10 single point of the closed cell, in VASP (34 atoms): 2,223 s on 32 vCPUs (AMD EPYC).", "r²SCAN+rVV10 single point of a slab, in VASP, 4 runs (34 to 68 atoms): 3,048 to 5,858 s each on 32 vCPUs (AMD EPYC, Intel Xeon).", "r²SCAN+rVV10 single point of a partly opened cut, in VASP (34 atoms): 2,132 s on 32 vCPUs (AMD EPYC).", "r²SCAN phonons and stiffness of the unstrained crystal, in VASP (32 atoms): 1,745 s on 32 vCPUs (AMD EPYC)."]}